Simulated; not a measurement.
{"formula": "CsGdZnPo3", "space_group": "Cmcm", "property": "relaxed structure and formation energy", "method": {"name": "r²SCAN+rVV10", "program": "our DFT code", "known_error": "On compounds with a large volume per atom in our tests, it missed measured formation enthalpies by 0.06 eV per atom and volumes by 1.7% on average."}, "notes": ["DFT took every step of the relaxation. No distortion of lower symmetry was looked for, except any that an order of spins or orbitals brings, so the crystal may be unstable against one.", "The values with spin–orbit coupling rest on a further run, with no atom moved and the spins started along c. All the others leave it out. In our tests on six compounds, our DFT code and VASP differed by 0.01 eV per atom on average in the coupling's effect on the formation energy.", "The hull is built from a list of measured and predicted phases of these elements, in the same method. Most of those were relaxed by a learned potential and then loosely by DFT, which in a few left the potential's cell as it was.", "Without spin–orbit coupling, which lowers free atoms of Tl, Pb, Bi and Po, the cohesive energy is too high.", "The density takes Po's mass number as 209.", "A label such as Po1 counts that element's sites, in the structure's order.", "Our list of phases has no other structure of this formula, so none was compared.", "Nearly all the compounds of Po from which the hull is built are copies of like elements' compounds, so a missing competing phase is likelier than usual.", "Polonium has no stable isotope, so this crystal is radioactive.", "Its gap is called direct or indirect in the zone of the magnetic cell, which is twice as large as the crystal's primitive cell and folds its bands.", "Its band edges weren't searched for again with spin–orbit coupling, so its gap with that may be too wide. Its two gaps alone don't show whether spin–orbit coupling has inverted the bands.", "Without spin–orbit coupling, the gap in r²SCAN+rVV10 of a compound of Pb, Bi or Po can be far wider than the real one, as it is in PbTe and Bi₂Te₃.", "With spin–orbit coupling a gap in r²SCAN+rVV10 is usually too narrow, unless the bands are inverted, so it needn't be nearer the real one than the gap without.", "r²SCAN+rVV10 can choose the wrong magnetic order, or give one to a crystal that really has none."], "values": {"formation_energy_eV_per_atom": -1.045, "energy_above_hull_meV_per_atom": 0, "cohesive_energy_eV_per_atom": 3.39, "band_gap_eV": 1.29, "gap_is_direct": true, "least_direct_gap_eV": 1.29, "density_g_per_cm3": 7.14, "volume_Å3_per_atom": 38.09, "magnetic_order": "antiferromagnetic", "kind_of_order_is_decided_in_this_method": true, "net_moment_μB_per_formula_unit": 0.0, "formation_energy_with_spin_orbit_eV_per_atom": -0.951, "band_gap_with_spin_orbit_eV": 0.65, "dimensions_of_bonding": 3, "is_polar": false, "nearest_neighbours_Å": {"Zn–Po": 2.73, "Gd–Po": 3.16, "Cs–Po": 3.87}, "neighbours": {"Cs": "8 Po (2 at 3.87, 4 at 3.88 and 2 at 4.18 Å), 2 Zn at 4.26 Å and 2 Cs at 4.51 Å", "Gd": "6 Po (2 at 3.16 and 4 at 3.19 Å) [octahedron]", "Zn": "4 Po (2 at 2.73 and 2 at 2.84 Å), 4 Gd at 3.81 Å and 2 Cs at 4.26 Å", "Po1": "2 Zn at 2.84 Å (105° apart), 2 Gd at 3.16 Å and 2 Cs at 3.87 Å", "Po2": "1 Zn at 2.73 Å, 2 Gd at 3.19 Å and 3 Cs (2 at 3.88 and 1 at 4.18 Å)"}, "lowest_mixture_of_other_formulas": [{"formula": "CsGdPo2", "space_group": "P6_3/mmc", "share_of_atoms": 0.667, "formation_energy_eV_per_atom": -1.379, "structure_is_by_analogy": true}, {"formula": "ZnPo", "space_group": "F-43m", "share_of_atoms": 0.333, "formation_energy_eV_per_atom": -0.272}], "energy_above_that_mixture_meV_per_atom": -35}, "structure": {"cell": {"a": 4.505, "b": 16.981, "c": 11.949}, "sites": [["Cs", "4c", 0, 0.254, 0.25], ["Gd", "4a", 0, 0, 0], ["Zn", "4c", 0, 0.541, 0.25], ["Po", "4c", 0, 0.9393, 0.25], ["Po", "8f", 0, 0.3732, 0.5566]], "relaxed_in": "r²SCAN+rVV10", "before_relaxation": {"source": "a guess, made by putting other elements into another crystal's structure, with its cell estimated from like compounds, by learned potentials and a fit to DFT's volumes", "space_group": "Cmcm", "cell": {"a": 4.578, "b": 17.529, "c": 12.105}, "sites": [["Cs", "4c", 0, 0.2565, 0.25], ["Gd", "4a", 0, 0, 0], ["Zn", "4c", 0, 0.5383, 0.25], ["Po", "4c", 0, 0.9431, 0.25], ["Po", "8f", 0, 0.3798, 0.5605]]}}, "notes_on_the_results": {"notes": ["The formation energy is relative to bcc Cs, ferromagnetic hcp Gd, hcp Zn and simple cubic Po.", "The relaxed crystal is itself among the listed phases, one built by analogy with a form of CsGdZnTe₃."]}, "run_times": {"relaxation_and_ground_state": ["Our DFT code, r²SCAN+rVV10 single point, 6 runs (12 atoms, spin-polarised): from 1.7 min (24 k-points, light settings) to 3.5 min (24 k-points) on 4 vCPUs (Intel Xeon), summing to 15 min.", "Our DFT code, r²SCAN+rVV10 single point, 7 runs (24 atoms, spin-polarised, light settings): from 47 s (12 k-points) to 2.6 min (24 k-points) on 16 vCPUs (Intel Xeon), summing to 10 min.", "Our DFT code, r²SCAN+rVV10 single point (24 atoms, 48 k-points, spin-polarised): 9.0 min on 32 vCPUs (Intel Xeon).", "Our DFT code, r²SCAN+rVV10 relaxation, 3 runs (spin-polarised): from 4.4 min (12 atoms, 96 k-points, 3 steps) to 10 min (24 atoms, 48 k-points, 3 steps) on 16 vCPUs (Intel Xeon), summing to 25 min.", "Our DFT code, r²SCAN+rVV10 relaxation (24 atoms, 48 k-points, spin-polarised, 3 steps): 19 min on 32 vCPUs (Intel Xeon).", "Our DFT code, r²SCAN+rVV10 single point with band energies, 3 runs (24 atoms, spin-polarised): from 2.9 min (8 k-points, bands at 8 k-points) to 4.8 min (48 k-points, bands at 54 k-points) on 16 vCPUs (Intel Xeon), summing to 12 min.", "Our DFT code, r²SCAN+rVV10+SOC single point with band energies (24 atoms, 8 k-points, bands at 8 k-points): 20 min on 16 vCPUs (AMD EPYC).", "Together these used 34 vCPU-hours."]}}